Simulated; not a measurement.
{"formula": "CdBeTe2", "space_group": "I-42d", "property": "point defect", "of": {"defect": "interstitial Te"}, "method": {"name": "HSE06 supercell at one k-point, with the atoms held where r²SCAN+rVV10 left them after a search in PBEsol, and corrected for its size", "program": "VASP 6.6.1, with our DFT code for the band gap and the permittivities, and pydefect 0.10.1 for the correction"}, "notes": ["Charges from +2 to −2 were calculated, in a supercell of 48 atoms whose images lie 11.4 Å apart. There, at one mean-value k-point, away from Γ, VASP relaxed 17 defect structures with PBEsol, and then, with r²SCAN+rVV10, the best at each charge that the defect held. A relaxation stops, often at its first step in the second functional, once it is predicted to gain under 4 meV more in the first or 8 meV in the second, and that gain is counted. One that runs out of steps may have up to 50 meV left. The size correction (after Kumagai and Oba) uses a static permittivity of 9.6 to 10.0 by axis.", "Each charge's spin was chosen at a k-point that splits degenerate levels, and in PBEsol unless another came close there, so a higher one may be the true one. Only its likeliest places were calculated, so a lower one may have been missed. Only the nearest neighbours are listed, so longer bonds may be left out.", "The remaining notes are on the crystal's structure and ground state.", "The gap in r²SCAN+rVV10 is typically 20 to 30% too narrow, by our tests.", "With spin–orbit coupling a gap in r²SCAN+rVV10 is usually too narrow, so it needn't be nearer the real one than the gap without."], "caution": "Some of these results are doubtful; see the notes after them.", "structure": {"cell": {"a": 6.141, "c": 11.774}, "sites": [["Cd", "4a", 0, 0, 0], ["Be", "4b", 0, 0, 0.5], ["Te", "8d", 0.3002, 0.25, 0.125]], "relaxed_in": "r²SCAN+rVV10", "starting_structure": "a calculated one from the Alexandria database"}, "values": {"host_band_gap_eV": 2.73, "stable_charges": [2, 1, 0, -1, -2], "transition_levels": [{"charges": "+2/+1", "above_valence_band_eV": 0.11, "below_conduction_band_eV": 2.62}, {"charges": "+1/0", "above_valence_band_eV": 0.33, "below_conduction_band_eV": 2.41}, {"charges": "0/-1", "above_valence_band_eV": 2.46, "below_conduction_band_eV": 0.28}, {"charges": "-1/-2", "above_valence_band_eV": 2.46, "below_conduction_band_eV": 0.27}]}, "ground_state": {"method": "r²SCAN+rVV10", "program": "our DFT code", "energy_above_hull_meV_per_atom": 18, "magnetic_order": "none"}, "notes_on_the_results": {"notes": ["VASP then ran HSE06 on five of the defect's structures and on the perfect cell, with the atoms held. Those are the states that were stable in r²SCAN or might become so, and the hybrid hasn't tested any other charge. The valence-band top is the perfect cell's highest level, moved by r²SCAN's step from its k-point to the true top, and the gap of 2.7 eV is HSE06's by our DFT code. These values leave out spin–orbit coupling, which narrows the ground state's gap by 0.26 eV.", "As the Fermi level rises through the gap, the defect's charge goes from +2 to +1, then 0, then −1, then −2. (+2/+1) lies 0.11 eV above the valence-band top and 2.62 eV below the conduction-band bottom. (+1/0) lies 0.33 eV above the valence-band top and 2.41 eV below the conduction-band bottom. (0/−1) lies 2.46 eV above the valence-band top and 0.28 eV below the conduction-band bottom. (−1/−2) lies 2.46 eV above the valence-band top and 0.27 eV below the conduction-band bottom.", "Counting from the valence-band top, the study from r²SCAN+rVV10's energies, in the same gap, has (+2/+1) at 0.05 eV; (+1/0) at 0.39 eV; (0/−1) at 2.34 eV; (−1/−2) at 2.48 eV.", "At a charge of −2, it has 2 Be at 2.44 to 2.51 Å and 2 Cd at 2.70 to 2.80 Å, and one Be atom has moved 1.3 Å towards it. At a charge of −1, with one unpaired electron and 56% of the atoms' spin on two Te, it has 1 Be at 2.32 Å and 2 Cd at 2.83 to 2.90 Å, and one Te atom has moved 1.3 Å away from it. At a charge of 0, it has 1 Be at 2.31 Å, 1 Te at 2.69 Å and 2 Cd at 2.98 to 3.28 Å, and one Te atom has moved 1.3 Å away from it. At a charge of +1, with one unpaired electron and 47% of the atoms' spin on one Te, it has 1 Be at 2.32 Å, 1 Te at 2.67 Å and 1 Cd at 3.05 Å, and one Te atom has moved 1.2 Å away from it. At a charge of +2, it has 3 Te at 2.70 to 3.17 Å and 2 Cd at 2.88 to 2.99 Å, and 2 Cd atoms have moved 0.9 to 1.0 Å away from it.", "That near the valence-band top, and at so high a charge, (+2/+1) may not lie in the gap at all, given the error of the correction for the cell's size. That near the conduction-band bottom, and at so high a charge, (−1/−2) may not lie in the gap at all, given the error of the correction for the cell's size. Not every starting structure settled in the search for a distortion that traps a hole at a charge of −2, so a lower state at a charge of −1 may have been missed.", "The charges +1 and −1 are stable by 0.11 eV at most, which is within this method's error, so they may not all be stable. HSE06 often makes so wide a gap too narrow, by a few tenths of an eV or, in the widest, by over 2 eV, so levels may lie further from one edge or both than is given, and one just inside the true gap may be missed."], "on_the_method": {"known_error": "This sort of defect wasn't checked systematically, but donors' levels deeper than 0.1 eV were 0.3 eV from measured ones on average, and anion vacancies' 0.5 eV."}}, "run_times": {"this_property": ["Our DFT code, r²SCAN single point, 2 runs (8 atoms): 7 s (75 k-points) and 13 s (200 k-points) on 4 vCPUs (AMD EPYC).", "Our DFT code, r²SCAN single point with band energies, 3 runs (8 atoms, 75 k-points): from 10 s (bands at 9 k-points) to 19 s (bands at 49 k-points) on 4 vCPUs (AMD EPYC), summing to 39 s.", "Our DFT code, HSE06 single point with band energies (8 atoms, 75 k-points, bands at 3 k-points): 84 s on 16 vCPUs (AMD EPYC).", "Our DFT code, r²SCAN single point with band energies (8 atoms, 5×5×5 k-mesh, bands at 4 k-points): 8 s on 4 vCPUs (AMD EPYC).", "Our DFT code, r²SCAN DFPT Γ-point phonons, permittivity and Born charges with their ground state (8 atoms, 75 k-points, further k-points of its own for the field's response): 38 s on 16 vCPUs (AMD EPYC).", "pydefect, finite-size charge corrections, 30 runs: 2 to 3 s each on 4 vCPUs, summing to 71 s.", "Its runs, timed or not, include those on the perfect crystal, and the semilocal search for the defect's structures."]}}